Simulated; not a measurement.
{"formula": "Ag2MgSiTe4", "space_group": "I-42m", "property": "surface energy and band edges", "of": {"face": "(1 1 0)", "terminations": ["Te, with 2 Ag at 0.18 Å beneath it as cut", "MgSiTe2, with Te at 2.04 Å beneath it as cut"]}, "method": {"name": "r²SCAN+rVV10 on a slab", "program": "dft"}, "notes": ["The cut breaks 3.6 Ag–Te (2.76 Å), 1.8 Mg–Te (2.83 Å) and 1.8 Si–Te (2.53 Å) bonds per nm², for the two new faces together.", "The slab's two sides differ, so its energy and stress are their means, and any pair of numbers is in the order of the terminations.", "The slab is bare and stoichiometric. A learned potential (PET-OMat) chose its cut.", "The values leave out spin–orbit coupling.", "The remaining notes are on the crystal's structure and ground state.", "r²SCAN+rVV10 puts Cu's and Ag's filled d levels too high, so such a compound's gap is typically 0.6 to 1.1 eV too narrow, and can close.", "With spin–orbit coupling a gap in r²SCAN+rVV10 is usually too narrow, so it needn't be nearer the real one than the gap without."], "caution": "Some of these results are doubtful; see the notes after them.", "structure": {"cell": {"a": 6.27, "c": 12.535}, "sites": [["Ag", "4d", 0, 0.5, 0.25], ["Mg", "2a", 0, 0, 0], ["Si", "2b", 0, 0, 0.5], ["Te", "8i", 0.2297, 0.2297, 0.3799]], "relaxed_in": "r²SCAN+rVV10", "starting_structure": "a calculated one, made by putting other elements into a structure from the Materials Project or the Crystallography Open Database and relaxing it with the learned potential PET-OMat", "slab": {"atoms": 40, "thickness_A": 22.2, "surface_cell": {"a": 7.68, "b": 7.68, "gamma": 109.5}}}, "values": {"mean_surface_energy_J_per_m2": null, "ionisation_energy_eV": null, "electron_affinity_eV": null}, "ground_state": {"method": "r²SCAN+rVV10", "program": "dft", "energy_above_hull_meV_per_atom": 30, "magnetic_order": "none"}, "notes_on_the_results": {"notes": ["As cut, the slab has an electric field inside, from a polar cut or from charge that passes between its sides, and it wasn't relaxed. Another termination of this face needn't have one. Such a field tilts a slab's levels, and makes its energy depend on its thickness. So its figures are unreliable, and none is given as a value."], "on_the_method": {"known_error": "None applies, since it gives no value."}}, "run_times": {"this_property": ["The learned potential PET-OMat, first guess at the structure, which DFT may not use (8 atoms): 8 s on 4 vCPUs (AMD EPYC).", "The learned potential PET-OMat, screening and relaxations of candidate slabs, 3 runs (at most 128 atoms): from 61 s (1 face) to 5.4 min (13 faces) on 16 vCPUs, summing to 7.5 min.", "r²SCAN+rVV10 relaxation in a fixed cell (16 atoms, 16 k-points, cell with vacuum, 4 steps): 71 s on 4 vCPUs (Intel Xeon Platinum 8488C).", "r²SCAN+rVV10 relaxation in a fixed cell, 4 runs (cell with vacuum): from 38 s (24 atoms, 16 k-points, 6 steps) to 2.4 min (64 atoms, 8 k-points, 7 steps) on 16 vCPUs (AMD EPYC), summing to 6.1 min.", "r²SCAN+rVV10 single point, 5 runs: from 15 s (8 atoms, 150 k-points) to 56 s (16 atoms, 60 k-points) on 4 vCPUs, summing to 2.5 min.", "r²SCAN+rVV10 single point, 8 runs: from 21 s (24 atoms, 25 k-points, cell with vacuum) to 2.2 min (40 atoms, 64 k-points, cell with vacuum) on 16 vCPUs (AMD EPYC), summing to 8.0 min.", "r²SCAN+rVV10 single point with band energies, 2 runs (cell with vacuum): 30 s (24 atoms, 25 k-points, bands at 16 k-points) and 2.7 min (64 atoms, 10 k-points, bands at 14 k-points) on 16 vCPUs (AMD EPYC).", "r²SCAN+rVV10 single point with band energies (8 atoms, 75 k-points, bands at 1 k-point): 11 s on 4 vCPUs (AMD EPYC).", "HSE06 single point with band energies (8 atoms, 75 k-points, bands at 2 k-points): 38 s on 16 vCPUs (AMD EPYC).", "HSE06 single point, 2 runs: 37 s (8 atoms, 75 k-points) and 2.9 min (16 atoms, 9 k-points, cell with vacuum) on 16 vCPUs.", "HSE06 single point (48 atoms, 6 k-points, cell with vacuum): 2.9 h on 32 vCPUs (AMD EPYC).", "Together these used 100 vCPU-hours.", "These runs were for 4 cuts of its faces together."]}}